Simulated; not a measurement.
{"formula": "La6AuZn5", "space_group": "Immm", "property": "Bader charges", "method": {"name": "r²SCAN, with Bader's analysis of the density", "program": "our DFT code", "known_error": "In our tests on over 100 crystals, our DFT code's and VASP's mean charges of an element differed by 0.01 e in the median, and by about 0.3 e at most, in perchlorates, where our DFT code's match a calculation with all the electrons."}, "notes": ["Sites are numbered by element in the order of the structure's list, and are given only where an element's atoms differ by 0.05 e or more.", "A Bader charge is not an oxidation state: in a salt it's usually smaller, and in an alloy it also counts how the atoms share the space.", "Our own script averages the atoms' charges, and gives any maximum of the density on a bond between two like atoms of a non-metal or metalloid to those atoms.", "Electrons between the atoms, as in an electride, count as an atom's unless the density has a maximum there.", "The values leave out spin–orbit coupling."], "structure": {"cell": {"a": 5.312, "b": 7.518, "c": 15.964}, "sites": [["La", "4g", 0, 0.2492, 0], ["La", "8l", 0, 0.2516, 0.3344], ["Au", "2b", 0, 0.5, 0.5], ["Zn", "2c", 0.5, 0.5, 0], ["Zn", "4i", 0, 0, 0.1759], ["Zn", "4j", 0.5, 0, 0.3312]], "relaxed_in": "r²SCAN", "starting_structure": "a calculated one from the Alexandria database"}, "values": {"mean_charges_e": {"La": 1.19, "Au": -1.69, "Zn": -1.09}, "charges_of_unlike_sites_e": {"La1": 1.23, "La2": 1.17}, "mean_basin_volumes_Å3": {"La": 25.2, "Au": 32.7, "Zn": 26.9}}, "ground_state": {"method": "r²SCAN", "program": "our DFT code", "energy_above_hull_meV_per_atom": 12, "magnetic_order": "none"}, "run_times": {"this_property": ["Our DFT code, r²SCAN single point with Bader charges (12 atoms, 320 k-points): 20 s on 16 vCPUs (AMD EPYC)."]}}